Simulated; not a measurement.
{"formula": "C9H12O4", "space_group": "P-1", "property": "Bader charges", "method": {"name": "r²SCAN+rVV10, with Bader's analysis of the density", "program": "our DFT code", "known_error": "In our tests on over 100 crystals, our DFT code's and VASP's mean charges of an element differed by 0.01 e in the median, and by about 0.3 e at most, in perchlorates, where our DFT code's match a calculation with all the electrons."}, "notes": ["Sites are numbered by element in the order of the structure's list, and are given only where an element's atoms differ by 0.05 e or more.", "A Bader charge is not an oxidation state: in a salt it's usually smaller, and in an alloy it also counts how the atoms share the space.", "Our own script averages the atoms' charges, and gives any maximum of the density on a bond between two like atoms of a non-metal or metalloid to those atoms.", "The remaining notes are on the crystal's structure and ground state.", "In a crystal of molecules, the gap in r²SCAN+rVV10 was typically 35 to 45% narrower than by G₀W₀ in our tests."], "values": {"mean_charges_e": {"C": 0.37, "H": 0.13, "O": -1.24}, "charges_of_unlike_sites_e": {"C1": -0.06, "C2": 0.01, "C3": 0.03, "C4": -0.07, "C5": 0.04, "C6": 0.03, "C7": 1.67, "C8": 1.68, "C9": 0.01, "H1": 0.04, "H2": 0.03, "H3": 0.05, "H4": 0.01, "H5": 0.06, "H6": 0.03, "H7": 0.66, "H8": 0.02, "H9": 0.01, "H10": 0.0, "H11": 0.66, "H12": 0.04}, "mean_basin_volumes_Å3": {"C": 7.9, "H": 5.9, "O": 16.9}}, "structure": {"cell": {"a": 6.421, "b": 6.846, "c": 10.689, "alpha": 75.34, "beta": 85.48, "gamma": 71.15}, "sites": [["C", "2i", 0.0326, 0.4143, 0.2242], ["C", "2i", 0.0526, 0.4164, 0.7018], ["C", "2i", 0.0661, 0.7631, 0.7373], ["C", "2i", 0.1783, 0.4263, 0.1291], ["C", "2i", 0.3057, 0.3265, 0.7066], ["C", "2i", 0.3166, 0.671, 0.7492], ["C", "2i", 0.3883, 0.1845, 0.6122], ["C", "2i", 0.3899, 0.1858, 0.8398], ["C", "2i", 0.4076, 0.5088, 0.6678], ["H", "2i", -0.0193, 0.2882, 0.7364], ["H", "2i", 0.0004, 0.878, 0.7965], ["H", "2i", 0.0072, 0.4873, 0.5999], ["H", "2i", 0.0245, 0.8479, 0.6361], ["H", "2i", 0.2422, 0.5596, 0.1011], ["H", "2i", 0.2374, 0.3017, 0.0773], ["H", "2i", 0.3462, 0.9605, 0.9753], ["H", "2i", 0.3631, 0.5967, 0.8505], ["H", "2i", 0.3933, 0.7961, 0.7182], ["H", "2i", 0.365, 0.5875, 0.5662], ["H", "2i", 0.3541, 0.0201, 0.4349], ["H", "2i", 0.4135, 0.5565, 0.3242], ["O", "2i", 0.2704, 0.1765, 0.53], ["O", "2i", 0.2776, 0.0556, 0.8901], ["O", "2i", 0.4017, 0.9239, 0.3731], ["O", "2i", 0.4495, 0.808, 0.1082]], "relaxed_in": "r²SCAN+rVV10", "starting_structure": "a measured one from the Crystallography Open Database"}, "ground_state": {"method": "r²SCAN+rVV10", "program": "our DFT code", "energy_above_hull_meV_per_atom": 150, "magnetic_order": "none"}, "notes_on_the_results": {"notes": ["The basins leave out 3% of the cell, where the density is under 0.001 electrons per bohr³.", "The remaining notes are on the crystal's structure and ground state.", "Its volume ends 9% smaller than in the measured structure from which it began. The calculation leaves out thermal and zero-point expansion."]}, "run_times": {"this_property": ["Our DFT code, r²SCAN+rVV10 single point with Bader charges (50 atoms, 90 k-points): 25 s on 16 vCPUs (AMD EPYC)."]}}